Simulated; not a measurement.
{"series": "B on Zn in InGaZnO₄", "what_changes": "the dopant's concentration, and with it the shape of its ordered array", "about": "These values are gathered from the members' own records, and the series may have further members that aren't given here. A pair of members is compared in the methods that have both. The methods disagree on it if two put it in opposite orders, each by more than any stated margin, and it's otherwise too close to tell if one is within that margin. Signs are counted likewise. A percentage is null where the mean size is within the margin. Agreement between methods doesn't show that they're right.", "quantities": [{"quantity": "free electrons for each dopant, with holes negative", "methods_and_checks": ["Plane-wave PAW calculations in VASP 6.6.1 (our patched build) of ordered supercells with the undoped lattice, on r²SCAN's structures (with rVV10 in a layered host), with no spin–orbit coupling. Our own script unfolds their bands onto the host's."], "members": [{"member": "6.25% of the Zn sites (7.7×10²⁰ cm⁻³)", "note": "Another site or form lies close, and the other methods might prefer it.", "r²SCAN": 1.0, "TASK": 1.0, "LAK": 1.0}, {"member": "11.1% of the Zn sites (1.4×10²¹ cm⁻³)", "note": "Another site or form lies close, and the other methods might prefer it.", "HSE06": 1.0, "r²SCAN": 1.0, "TASK": 1.0, "LAK": 1.0}, {"member": "25% of the Zn sites (3.1×10²¹ cm⁻³)", "note": "It lowers its site's symmetry to the point group m. Here the host is distorted throughout the cell, which changes its bands too. Another site or form lies close, and the other methods might prefer it. In HSE06, r²SCAN, TASK and LAK a band edge isn't well defined.", "HSE06": 1.0, "r²SCAN": 1.0, "TASK": 1.0, "LAK": 1.0}], "agreement": {"margin": 0.15, "all methods": {"on_each_member's_sign": {"agree": 3, "disagree": 0}, "on_each_pair's_order": {"agree": 0, "disagree": 0, "too_close_to_tell": 3}}, "TASK against r²SCAN": {"on_each_member's_sign": {"agree": 3, "disagree": 0}, "on_each_pair's_order": {"agree": 0, "disagree": 0, "too_close_to_tell": 3}, "mean_difference": 0.0, "mean_absolute_difference_as_percent_of_the_mean_size": 0.0, "mean_absolute_difference_in_changes_between_members_as_percent_of_their_mean_size": null}, "LAK against r²SCAN": {"on_each_member's_sign": {"agree": 3, "disagree": 0}, "on_each_pair's_order": {"agree": 0, "disagree": 0, "too_close_to_tell": 3}, "mean_difference": 0.0, "mean_absolute_difference_as_percent_of_the_mean_size": 0.0, "mean_absolute_difference_in_changes_between_members_as_percent_of_their_mean_size": null}, "HSE06 against r²SCAN": {"on_each_member's_sign": {"agree": 2, "disagree": 0}, "on_each_pair's_order": {"agree": 0, "disagree": 0, "too_close_to_tell": 1}, "mean_difference": 0.0, "mean_absolute_difference_as_percent_of_the_mean_size": 0.0, "mean_absolute_difference_in_changes_between_members_as_percent_of_their_mean_size": null}}}, {"quantity": "the change in the gap between the host's band edges, at the undoped lattice, in eV", "methods_and_checks": ["Plane-wave PAW calculations in VASP 6.6.1 (our patched build) of ordered supercells with the undoped lattice, on r²SCAN's structures (with rVV10 in a layered host), with no spin–orbit coupling. Our own script unfolds their bands onto the host's. None of these functionals has the carriers' dynamical screening, which narrows a real doped crystal's gap, and only the hybrid has part of their exchange. The gap's narrowing by carriers missed our check: for Si in β-Ga₂O₃ and Zn in GaAs, HSE06 gave only about 12% of that inferred from measurements, and the meta-GGAs about 5%. For 11 isovalent dopants in tetrahedral hosts and In₂O₃, HSE06's change of gap, with the lattice free, always had the measured sign, and a median error of 0.02 eV, or 18% (15 to 34% in the meta-GGAs). It missed our check on the differences between one host's dopants. The array's shape matters. For 147 dopants in two shapes of cell, scaled to one concentration, r²SCAN's change of gap differed by a median of 0.012 eV (28% of it), and for one in ten by over 0.04 eV, or more than its own size. The edges are the host's own, at 0.33 of the way from Γ to Z and at Γ, and each is the mean of any states that the dopant splits, at one k-point of the cell. Its own states, a split-off one or another valley may lie further into the gap."], "members": [{"member": "6.25% of the Zn sites (7.7×10²⁰ cm⁻³)", "note": "Another site or form lies close, and the other methods might prefer it.", "r²SCAN": -0.016, "TASK": -0.049, "LAK": -0.014}, {"member": "11.1% of the Zn sites (1.4×10²¹ cm⁻³)", "note": "Another site or form lies close, and the other methods might prefer it.", "HSE06": -0.16, "r²SCAN": 0.006, "TASK": -0.031, "LAK": 0.013}, {"member": "25% of the Zn sites (3.1×10²¹ cm⁻³)", "note": "It lowers its site's symmetry to the point group m. Here the host is distorted throughout the cell, which changes its bands too. Another site or form lies close, and the other methods might prefer it. In HSE06, r²SCAN, TASK and LAK a band edge isn't well defined."}], "agreement": {"margin": 0.01, "all methods": {"on_each_member's_sign": {"agree": 1, "disagree": 1}, "on_each_pair's_order": {"agree": 1, "disagree": 0}}, "TASK against r²SCAN": {"on_each_member's_sign": {"agree": 1, "disagree": 0, "too_close_to_tell": 1}, "on_each_pair's_order": {"agree": 1, "disagree": 0}, "mean_difference": -0.035, "mean_absolute_difference_as_percent_of_the_mean_size": 318.2, "mean_absolute_difference_in_changes_between_members_as_percent_of_their_mean_size": 18.2}, "LAK against r²SCAN": {"on_each_member's_sign": {"agree": 1, "disagree": 0, "too_close_to_tell": 1}, "on_each_pair's_order": {"agree": 1, "disagree": 0}, "mean_difference": 0.0045, "mean_absolute_difference_as_percent_of_the_mean_size": 40.9, "mean_absolute_difference_in_changes_between_members_as_percent_of_their_mean_size": 22.7}}}, {"quantity": "the change in the gap once the lattice is free, in eV", "methods_and_checks": ["Plane-wave PAW calculations in VASP 6.6.1 (our patched build) of ordered supercells with the undoped lattice, on r²SCAN's structures (with rVV10 in a layered host), with no spin–orbit coupling. Our own script unfolds their bands onto the host's. None of these functionals has the carriers' dynamical screening, which narrows a real doped crystal's gap, and only the hybrid has part of their exchange. The gap's narrowing by carriers missed our check: for Si in β-Ga₂O₃ and Zn in GaAs, HSE06 gave only about 12% of that inferred from measurements, and the meta-GGAs about 5%. For 11 isovalent dopants in tetrahedral hosts and In₂O₃, HSE06's change of gap, with the lattice free, always had the measured sign, and a median error of 0.02 eV, or 18% (15 to 34% in the meta-GGAs). It missed our check on the differences between one host's dopants. The array's shape matters. For 147 dopants in two shapes of cell, scaled to one concentration, r²SCAN's change of gap differed by a median of 0.012 eV (28% of it), and for one in ten by over 0.04 eV, or more than its own size. The edges are the host's own, at 0.33 of the way from Γ to Z and at Γ, and each is the mean of any states that the dopant splits, at one k-point of the cell. Its own states, a split-off one or another valley may lie further into the gap. To that is added the undoped host's change of gap, in r²SCAN, under the strain that would free the doped cell."], "members": [{"member": "6.25% of the Zn sites (7.7×10²⁰ cm⁻³)", "note": "Another site or form lies close, and the other methods might prefer it.", "r²SCAN": 0.018, "TASK": -0.015, "LAK": 0.02}, {"member": "11.1% of the Zn sites (1.4×10²¹ cm⁻³)", "note": "Another site or form lies close, and the other methods might prefer it.", "HSE06": -0.099, "r²SCAN": 0.067, "TASK": 0.03, "LAK": 0.074}, {"member": "25% of the Zn sites (3.1×10²¹ cm⁻³)", "note": "It lowers its site's symmetry to the point group m. Here the host is distorted throughout the cell, which changes its bands too. Another site or form lies close, and the other methods might prefer it. In HSE06, r²SCAN, TASK and LAK a band edge isn't well defined."}], "agreement": {"margin": 0.01, "all methods": {"on_each_member's_sign": {"agree": 0, "disagree": 2}, "on_each_pair's_order": {"agree": 1, "disagree": 0}}, "TASK against r²SCAN": {"on_each_member's_sign": {"agree": 1, "disagree": 1}, "on_each_pair's_order": {"agree": 1, "disagree": 0}, "mean_difference": -0.035, "mean_absolute_difference_as_percent_of_the_mean_size": 82.4, "mean_absolute_difference_in_changes_between_members_as_percent_of_their_mean_size": 8.2}, "LAK against r²SCAN": {"on_each_member's_sign": {"agree": 2, "disagree": 0}, "on_each_pair's_order": {"agree": 1, "disagree": 0}, "mean_difference": 0.0045, "mean_absolute_difference_as_percent_of_the_mean_size": 10.6, "mean_absolute_difference_in_changes_between_members_as_percent_of_their_mean_size": 10.2}}}, {"quantity": "the Fermi level's depth into the conduction band, in eV", "methods_and_checks": ["Plane-wave PAW calculations in VASP 6.6.1 (our patched build) of ordered supercells with the undoped lattice, on r²SCAN's structures (with rVV10 in a layered host), with no spin–orbit coupling. Our own script unfolds their bands onto the host's. The rise of the absorption edge, or of the Fermi level over the valence edge, missed our check: for 10 donors in oxides and GaN, HSE06's was always above the measured one, by a median of 0.24 eV, or 82%, and the meta-GGAs' by 0.23 to 0.29 eV. It had the right order in 39 of the 41 pairs of one lab's samples that differ by over 0.05 eV. Between two shapes of cell, for 120 donors and acceptors in r²SCAN, the dopant's effect on the Fermi level differed by a median of 0.006 eV (2% of its depth), and for one in ten by over 0.04 eV (9%). Its effect on the mass differed by under 4% of the mass for nine in ten."], "members": [{"member": "6.25% of the Zn sites (7.7×10²⁰ cm⁻³)", "note": "Another site or form lies close, and the other methods might prefer it.", "r²SCAN": 0.994, "TASK": 0.913, "LAK": 0.965}, {"member": "11.1% of the Zn sites (1.4×10²¹ cm⁻³)", "note": "Another site or form lies close, and the other methods might prefer it.", "HSE06": 1.353, "r²SCAN": 1.321, "TASK": 1.237, "LAK": 1.293}, {"member": "25% of the Zn sites (3.1×10²¹ cm⁻³)", "note": "It lowers its site's symmetry to the point group m. Here the host is distorted throughout the cell, which changes its bands too. Another site or form lies close, and the other methods might prefer it. In HSE06, r²SCAN, TASK and LAK a band edge isn't well defined.", "HSE06": 2.014, "r²SCAN": 1.894, "TASK": 1.831, "LAK": 1.868}], "agreement": {"margin": 0.03, "all methods": {"on_each_member's_sign": {"agree": 3, "disagree": 0}, "on_each_pair's_order": {"agree": 3, "disagree": 0}}, "TASK against r²SCAN": {"on_each_member's_sign": {"agree": 3, "disagree": 0}, "on_each_pair's_order": {"agree": 3, "disagree": 0}, "mean_difference": -0.076, "mean_absolute_difference_as_percent_of_the_mean_size": 5.4, "mean_absolute_difference_in_changes_between_members_as_percent_of_their_mean_size": 2.3}, "LAK against r²SCAN": {"on_each_member's_sign": {"agree": 3, "disagree": 0}, "on_each_pair's_order": {"agree": 3, "disagree": 0}, "mean_difference": -0.0277, "mean_absolute_difference_as_percent_of_the_mean_size": 2.0, "mean_absolute_difference_in_changes_between_members_as_percent_of_their_mean_size": 0.3}, "HSE06 against r²SCAN": {"on_each_member's_sign": {"agree": 2, "disagree": 0}, "on_each_pair's_order": {"agree": 1, "disagree": 0}, "mean_difference": 0.076, "mean_absolute_difference_as_percent_of_the_mean_size": 4.7, "mean_absolute_difference_in_changes_between_members_as_percent_of_their_mean_size": 15.4}}}, {"quantity": "the electrons' optical mass, in free electron masses", "methods_and_checks": ["Plane-wave PAW calculations in VASP 6.6.1 (our patched build) of ordered supercells with the undoped lattice, on r²SCAN's structures (with rVV10 in a layered host), with no spin–orbit coupling. Our own script unfolds their bands onto the host's. The masses missed our check against measured plasma energies: for 10 pairs of host and dopant, HSE06's median error was 32%, and the meta-GGAs' 19 to 34%. In HSE06, Mo in In₂O₃ got no mass, and counts as a miss. P in Ge was within 1%, Sn in In₂O₃ about 10% too light, C in GaAs 45% too heavy, and Nb in SrTiO₃ 65% too light. Two labs' masses for Al in ZnO themselves differ by a factor of 1.8. Between two shapes of cell, for 120 donors and acceptors in r²SCAN, the dopant's effect on the Fermi level differed by a median of 0.006 eV (2% of its depth), and for one in ten by over 0.04 eV (9%). Its effect on the mass differed by under 4% of the mass for nine in ten."], "members": [{"member": "6.25% of the Zn sites (7.7×10²⁰ cm⁻³)", "note": "Another site or form lies close, and the other methods might prefer it.", "r²SCAN": 0.394, "TASK": 0.405, "LAK": 0.397}, {"member": "11.1% of the Zn sites (1.4×10²¹ cm⁻³)", "note": "Another site or form lies close, and the other methods might prefer it.", "HSE06": 0.451, "r²SCAN": 0.474, "TASK": 0.482, "LAK": 0.473}, {"member": "25% of the Zn sites (3.1×10²¹ cm⁻³)", "note": "It lowers its site's symmetry to the point group m. Here the host is distorted throughout the cell, which changes its bands too. Another site or form lies close, and the other methods might prefer it. In HSE06, r²SCAN, TASK and LAK a band edge isn't well defined.", "HSE06": 0.635, "r²SCAN": 0.685, "TASK": 0.677, "LAK": 0.672}], "agreement": {"margin": 0.05, "all methods": {"on_each_member's_sign": {"agree": 3, "disagree": 0}, "on_each_pair's_order": {"agree": 3, "disagree": 0}}, "TASK against r²SCAN": {"on_each_member's_sign": {"agree": 3, "disagree": 0}, "on_each_pair's_order": {"agree": 3, "disagree": 0}, "mean_difference": 0.00367, "mean_absolute_difference_as_percent_of_the_mean_size": 1.7, "mean_absolute_difference_in_changes_between_members_as_percent_of_their_mean_size": 6.5}, "LAK against r²SCAN": {"on_each_member's_sign": {"agree": 3, "disagree": 0}, "on_each_pair's_order": {"agree": 3, "disagree": 0}, "mean_difference": -0.00367, "mean_absolute_difference_as_percent_of_the_mean_size": 1.1, "mean_absolute_difference_in_changes_between_members_as_percent_of_their_mean_size": 5.5}, "HSE06 against r²SCAN": {"on_each_member's_sign": {"agree": 2, "disagree": 0}, "on_each_pair's_order": {"agree": 1, "disagree": 0}, "mean_difference": -0.0365, "mean_absolute_difference_as_percent_of_the_mean_size": 6.3, "mean_absolute_difference_in_changes_between_members_as_percent_of_their_mean_size": 12.8}}}, {"quantity": "the electrons' optical mass over that of the undoped host's rigid bands with as many, less one, in %", "methods_and_checks": ["Plane-wave PAW calculations in VASP 6.6.1 (our patched build) of ordered supercells with the undoped lattice, on r²SCAN's structures (with rVV10 in a layered host), with no spin–orbit coupling. Our own script unfolds their bands onto the host's. Between two shapes of cell, for 120 donors and acceptors in r²SCAN, the dopant's effect on the Fermi level differed by a median of 0.006 eV (2% of its depth), and for one in ten by over 0.04 eV (9%). Its effect on the mass differed by under 4% of the mass for nine in ten."], "members": [{"member": "6.25% of the Zn sites (7.7×10²⁰ cm⁻³)", "note": "Another site or form lies close, and the other methods might prefer it.", "r²SCAN": 1.0, "TASK": 1.0, "LAK": 1.0}, {"member": "11.1% of the Zn sites (1.4×10²¹ cm⁻³)", "note": "Another site or form lies close, and the other methods might prefer it.", "HSE06": -1.0, "r²SCAN": 2.0, "TASK": 2.0, "LAK": 2.0}, {"member": "25% of the Zn sites (3.1×10²¹ cm⁻³)", "note": "It lowers its site's symmetry to the point group m. Here the host is distorted throughout the cell, which changes its bands too. Another site or form lies close, and the other methods might prefer it. In HSE06, r²SCAN, TASK and LAK a band edge isn't well defined.", "HSE06": 0.0, "r²SCAN": 5.0, "TASK": 4.0, "LAK": 5.0}], "agreement": {"margin": 8.0, "all methods": {"on_each_member's_sign": {"agree": 0, "disagree": 0, "too_close_to_tell": 3}, "on_each_pair's_order": {"agree": 0, "disagree": 0, "too_close_to_tell": 3}}, "TASK against r²SCAN": {"on_each_member's_sign": {"agree": 0, "disagree": 0, "too_close_to_tell": 3}, "on_each_pair's_order": {"agree": 0, "disagree": 0, "too_close_to_tell": 3}, "mean_difference": -0.333, "mean_absolute_difference_as_percent_of_the_mean_size": null, "mean_absolute_difference_in_changes_between_members_as_percent_of_their_mean_size": null}, "LAK against r²SCAN": {"on_each_member's_sign": {"agree": 0, "disagree": 0, "too_close_to_tell": 3}, "on_each_pair's_order": {"agree": 0, "disagree": 0, "too_close_to_tell": 3}, "mean_difference": 0.0, "mean_absolute_difference_as_percent_of_the_mean_size": null, "mean_absolute_difference_in_changes_between_members_as_percent_of_their_mean_size": null}, "HSE06 against r²SCAN": {"on_each_member's_sign": {"agree": 0, "disagree": 0, "too_close_to_tell": 2}, "on_each_pair's_order": {"agree": 0, "disagree": 0, "too_close_to_tell": 1}, "mean_difference": -4.0, "mean_absolute_difference_as_percent_of_the_mean_size": null, "mean_absolute_difference_in_changes_between_members_as_percent_of_their_mean_size": null}}}, {"quantity": "the rise of the vertical absorption edge with electrons, at the undoped lattice, in eV", "methods_and_checks": ["Plane-wave PAW calculations in VASP 6.6.1 (our patched build) of ordered supercells with the undoped lattice, on r²SCAN's structures (with rVV10 in a layered host), with no spin–orbit coupling. Our own script unfolds their bands onto the host's. None of these functionals has the carriers' dynamical screening, which narrows a real doped crystal's gap, and only the hybrid has part of their exchange. The rise of the absorption edge, or of the Fermi level over the valence edge, missed our check: for 10 donors in oxides and GaN, HSE06's was always above the measured one, by a median of 0.24 eV, or 82%, and the meta-GGAs' by 0.23 to 0.29 eV. It had the right order in 39 of the 41 pairs of one lab's samples that differ by over 0.05 eV."], "members": [{"member": "6.25% of the Zn sites (7.7×10²⁰ cm⁻³)", "note": "Another site or form lies close, and the other methods might prefer it.", "r²SCAN": 0.979, "TASK": 0.867, "LAK": 0.953}, {"member": "11.1% of the Zn sites (1.4×10²¹ cm⁻³)", "note": "Another site or form lies close, and the other methods might prefer it.", "HSE06": 1.202, "r²SCAN": 1.336, "TASK": 1.217, "LAK": 1.314}, {"member": "25% of the Zn sites (3.1×10²¹ cm⁻³)", "note": "It lowers its site's symmetry to the point group m. Here the host is distorted throughout the cell, which changes its bands too. Another site or form lies close, and the other methods might prefer it. In HSE06, r²SCAN, TASK and LAK a band edge isn't well defined."}], "agreement": {"margin": 0.03, "all methods": {"on_each_member's_sign": {"agree": 2, "disagree": 0}, "on_each_pair's_order": {"agree": 1, "disagree": 0}}, "TASK against r²SCAN": {"on_each_member's_sign": {"agree": 2, "disagree": 0}, "on_each_pair's_order": {"agree": 1, "disagree": 0}, "mean_difference": -0.115, "mean_absolute_difference_as_percent_of_the_mean_size": 10.0, "mean_absolute_difference_in_changes_between_members_as_percent_of_their_mean_size": 2.0}, "LAK against r²SCAN": {"on_each_member's_sign": {"agree": 2, "disagree": 0}, "on_each_pair's_order": {"agree": 1, "disagree": 0}, "mean_difference": -0.024, "mean_absolute_difference_as_percent_of_the_mean_size": 2.1, "mean_absolute_difference_in_changes_between_members_as_percent_of_their_mean_size": 1.1}}}, {"quantity": "the lattice's mean linear strain over the dopants' density, in Å³", "methods_and_checks": ["r²SCAN in VASP 6.6.1 (our patched build): the stress of an ordered supercell, relaxed at the undoped lattice, over the host's stiffness. Against measured lattices, for 17 dopants in Si, Ge, diamond, GaAs, GaSb and two oxides, the median error in the strain over the dopants' density was 0.25 Å³, or 9%, with every sign right, which passed our check. In those oxides, Nb's in SrTiO₃ was 1% too large, and Sn's in In₂O₃ 37% too small. It has no layered host."], "members": [{"member": "6.25% of the Zn sites (7.7×10²⁰ cm⁻³)", "note": "Another site or form lies close, and the other methods might prefer it.", "r²SCAN": -3.07}, {"member": "11.1% of the Zn sites (1.4×10²¹ cm⁻³)", "note": "Another site or form lies close, and the other methods might prefer it.", "r²SCAN": -3.08}, {"member": "25% of the Zn sites (3.1×10²¹ cm⁻³)", "note": "It lowers its site's symmetry to the point group m. Here the host is distorted throughout the cell, which changes its bands too. Another site or form lies close, and the other methods might prefer it. In HSE06, r²SCAN, TASK and LAK a band edge isn't well defined.", "r²SCAN": -0.62}]}]}